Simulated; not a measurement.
{"formula": "Rh3IrIn4", "space_group": "P4/mmm", "property": "Bader charges", "method": {"name": "r²SCAN, with Bader's analysis of the density", "program": "our DFT code", "known_error": "In our tests on over 100 crystals, our DFT code's and VASP's mean charges of an element differed by 0.01 e in the median, and by about 0.3 e at most, in perchlorates, where our DFT code's match a calculation with all the electrons."}, "notes": ["Sites are numbered by element in the order of the structure's list, and are given only where an element's atoms differ by 0.05 e or more.", "A Bader charge is not an oxidation state: in a salt it's usually smaller, and in an alloy it also counts how the atoms share the space.", "Our own script averages the atoms' charges, and gives any maximum of the density on a bond between two like atoms of a non-metal or metalloid to those atoms.", "Electrons between the atoms, as in an electride, count as an atom's unless the density has a maximum there.", "The values leave out spin–orbit coupling."], "values": {"mean_charges_e": {"Rh": -0.68, "Ir": -0.93, "In": 0.75}, "charges_of_unlike_sites_e": {"In1": 0.69, "In2": 0.8}, "mean_basin_volumes_Å3": {"Rh": 17.9, "Ir": 20.1, "In": 14.6}}, "structure": {"cell": {"a": 3.126, "c": 13.527}, "sites": [["Rh", "1a", 0, 0, 0], ["Rh", "2g", 0, 0, 0.2474], ["Ir", "1b", 0, 0, 0.5], ["In", "2h", 0.5, 0.5, 0.124], ["In", "2h", 0.5, 0.5, 0.3725]], "relaxed_in": "r²SCAN", "starting_structure": "a calculated one from the Alexandria database"}, "ground_state": {"method": "r²SCAN", "program": "our DFT code", "energy_above_hull_meV_per_atom": 19, "magnetic_order": "none"}, "run_times": {"this_property": ["Our DFT code, r²SCAN single point with Bader charges (8 atoms, 676 k-points): 23 s on 4 vCPUs (AMD EPYC)."]}}